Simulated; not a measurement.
{"molecule": "GeH2Ph", "what": "The cross section and rate for the ionisation of dihydrido(phenyl)germanium by electrons, with its polarisability, in the gas", "formula": "C6H7Ge", "ligands": {"Ph": "phenyl"}, "about": "Each species is calculated as one molecule in vacuum, in its lowest form found. Molecules are chosen to fill series, and some have never been made.", "series": ["The ions of MH2Ph, in the gas", "The ions of GeH2X, in the gas"], "method": {"structure": "The lowest form found of the neutral, a doublet, from starts that the learned potential OrbMol-v2 proposed. It was relaxed in ωB97X-D3(BJ), in PySCF.", "cross_section": "The binary-encounter-Bethe (BEB) model of Kim and Rudd (Phys. Rev. A 50, 3954), a formula with no fitted constant, on the binding and kinetic energies of Hartree–Fock orbitals from PySCF 2.15.1. Those are in def2-TZVP. The level with the largest share (95%) of the orbital that ωB97X-D3(BJ)'s ion lacks is moved to ωB97M-V's vertical ionisation energy, as is any that lies above that, and the others keep Hartree–Fock's energies, which are often too deep. The rates depend strongly on those levels, so they're rougher than the peak. It's the total over all the ions that a collision gives, but leaves out excitation followed by autoionisation. Orbitals of like energies are listed together. Atoms beyond Ne have that basis uncontracted, and SBKJC core potentials, after Huo and Kim (Chem. Phys. Lett. 319, 576). Ionisation from those cores is left out.", "on_G₀W₀'s_levels": "The same sum, on ωB97X-D3(BJ)'s orbitals in that basis, with their binding energies from PySCF's G₀W₀ (density-fitted, by analytic continuation), and with no level moved. Each estimates a band of the photoelectron spectrum, without spin–orbit coupling, though beyond about 20 eV a real band often breaks up into satellites. Levels that DFT puts deeper than 40 eV only keep DFT's energies, and are marked so. A level's make-up is Löwdin's, in the free atoms' orbitals. Each spin has levels of its own, which only roughly stand for the ion's multiplets.", "dipole_and_polarisability": "ωB97M-V without its VV10 term, in PySCF, with all electrons in x2c-TZVPPall and diffuse functions. The polarisability is the electronic part alone, from the dipole in small static fields."}, "checks_against_measurements": ["On 13 measured peak cross sections of main-group molecules (etchants, CO2 and halides of Si, Ga, Ge and Sn), BEB on Hartree–Fock's levels is off by a mean of 1.54 Å² (20.6%), and it misses the limits that were set beforehand (20% in values, 50% in their differences, and 85% of those with the right sign). Its mean signed error is -9.8%, and its largest is 3.71 Å². Its differences between related molecules are 38% off, and 10 of the 11 that are clearly not zero have the right sign. On those 13, BEB on G₀W₀'s levels is off by 22.7%, and misses the limits too. On 7 more (alcohols, oxides of nitrogen and C2H2), which are too few to judge, the two are off by 12.5% and 20.6%, or 16.1% and 19.5% with a rough value for SiMe4.", "The rates, and the cross sections away from the peak, aren't checked.", "On 240 measured photoelectron bands up to 20 eV, of 50 small closed-shell molecules with no metal (matched in order), G₀W₀ is off by a mean of 0.24 eV (1.6%) and at most 1.0 eV, which passes the limit of 3% that was set beforehand. On 58 measured first bands of closed shells, many with heavy atoms, G₀W₀ is off by a mean of 0.15 eV (1.3%) and at most 0.5 eV, which passes the limit of 3% that was set beforehand. Radicals' aren't checked.", "On 16 measured polarisabilities (of hydrides, halides, three metallocenes and OsO4), ωB97M-V is off by a mean of 0.31 Å³ (3.6%), which passes the limit of 6% that was set beforehand, as do its trends. It had no case like this one, so this counts as unchecked."], "vertical_ionisation_energy_eV": {"ωB97M-V": 7.53, "PBE0-D3(BJ)": 7.49, "r²SCAN-D4": 7.53, "B2GP-PLYP-D3(BJ)": 7.41, "CCSD(T)": 7.55}, "Hartree–Fock_orbitals_[binding_eV,kinetic_eV,electrons]": [[8.3, 17.9, 1, "moved to the ionisation energy"], [9.8, 28.7, 3], [10.2, 25.4, 1], [11.9, 30.5, 2], [12.5, 14.7, 1], [12.8, 15.0, 1], [13.5, 36.9, 2], [13.9, 24.0, 2], [14.8, 32.1, 2], [16.0, 32.1, 2], [16.9, 39.0, 2], [17.0, 31.9, 2], [18.0, 23.0, 1], [18.6, 25.4, 1], [19.5, 20.7, 1], [20.0, 18.7, 1], [22.4, 37.4, 4], [27.6, 42.0, 4], [31.3, 39.0, 2], [305.7, 435.9, 12]], "BEB_cross_section_Å²": {"8 eV": 0.086, "10 eV": 0.498, "12 eV": 1.41, "15 eV": 3.29, "20 eV": 6.79, "30 eV": 11.9, "50 eV": 15.9, "70 eV": 16.6, "100 eV": 15.9, "200 eV": 12.3, "500 eV": 7.09, "1000 eV": 4.27}, "its_peak": {"eV": 69, "Å²": 16.6}, "BEB_rate_coefficient_for_Maxwellian_electrons_m³_per_s": {"kT = 2 eV": {"value": 7.9e-16, "with_the_methods'_highest_and_lowest_ionisation_energies": [7.8e-16, 8.3e-16]}, "kT = 3 eV": {"value": 4.9e-15, "with_the_methods'_highest_and_lowest_ionisation_energies": [4.9e-15, 5e-15]}, "kT = 5 eV": {"value": 2.7e-14, "with_the_methods'_highest_and_lowest_ionisation_energies": [2.7e-14, 2.7e-14]}, "kT = 10 eV": {"value": 1.2e-13, "with_the_methods'_highest_and_lowest_ionisation_energies": [1.2e-13, 1.3e-13]}}, "on_G₀W₀'s_levels": {"G₀W₀_levels_[binding_eV,kinetic_eV,electrons,make-up]": [[7.7, 18.1, 1, "62% Ge 4p, 23% C 2p"], [9.4, 29.6, 3, "97% C 2p"], [9.8, 26.7, 1, "82% C 2p"], [11.1, 31.5, 2, "56% C 2p, 20% Ge 4p"], [11.9, 15.8, 1, "56% H 1s, 37% Ge 4p"], [12.2, 18.3, 1, "53% H 1s, 34% Ge 4p"], [12.4, 36.0, 2, "64% C 2p, 32% H 1s"], [12.7, 25.5, 2, "92% C 2p"], [13.6, 32.2, 2, "63% C 2p, 25% H 1s"], [14.6, 33.0, 2, "72% C 2p, 25% H 1s"], [15.1, 39.1, 2, "94% C 2p"], [15.5, 33.9, 2, "44% C 2p, 37% H 1s"], [16.8, 24.8, 2, "41% C 2p, 32% H 1s"], [17.9, 20.3, 2, "43% C 2p, 25% H 1s"], [19.7, 37.3, 4, "49% C 2p, 29% C 2s"], [23.6, 42.5, 4, "60% C 2s, 27% C 2p"], [26.4, 39.6, 2, "72% C 2s"], [279.9, 435.4, 12, "99% C 1s", "DFT's"]], "BEB_cross_section_Å²": {"8 eV": 0.0434, "10 eV": 0.554, "12 eV": 1.61, "15 eV": 3.97, "20 eV": 8.14, "30 eV": 13.9, "50 eV": 18.1, "70 eV": 18.7, "100 eV": 17.8, "200 eV": 13.7, "500 eV": 7.82, "1000 eV": 4.7}, "its_peak": {"eV": 66, "Å²": 18.7}, "BEB_rate_coefficient_for_Maxwellian_electrons_m³_per_s": {"kT = 2 eV": 8.8e-16, "kT = 3 eV": 5.7e-15, "kT = 5 eV": 3.2e-14, "kT = 10 eV": 1.5e-13}, "agreement": "Its first level, at 7.74 eV, is 3% above ωB97M-V's vertical ionisation energy. Its peak is 13% above that on Hartree–Fock's levels, and its rate at kT = 3 eV is 16% above theirs."}, "in_ωB97M-V": {"dipole_moment_D": 0.92, "mean_polarisability_Å³": 16.1}, "atoms_in_ωB97X-D3(BJ)_Å": "Ge 0.000 0.000 0.000; H -0.919 -0.919 -0.832; H -0.392 -0.014 1.493; C 2.297 -1.078 -1.425; C 3.642 -1.404 -1.604; C 4.565 -1.145 -0.587; C 4.139 -0.556 0.606; C 2.794 -0.229 0.782; C 1.854 -0.492 -0.228; H 1.581 -1.289 -2.226; H 3.972 -1.864 -2.539; H 5.619 -1.403 -0.725; H 4.859 -0.352 1.404; H 2.471 0.231 1.722", "run_times": ["ωB97X-D3(BJ) relaxations of a neutral species, with its vibrations, and its single points in four functionals and with spin–orbit coupling, and its ions at that structure, its Hartree–Fock orbitals and its dipole in small fields, in PySCF (14 atoms): 590 s on 8 vCPUs (Intel Xeon).", "ωB97X-D3(BJ) single points of a neutral and its cation, with the neutral's Hartree–Fock orbitals and G0W0 levels, in PySCF (14 atoms): 190 s on 4 vCPUs (Intel Xeon)."]}